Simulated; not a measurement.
{"formula": "NiGa", "space_group": "Pm-3m", "property": "relaxed structure and ground state", "method": {"name": "optB88-vdW", "program": "VASP 6.6.1", "in_general": "The crystal is relaxed with density functional theory in VASP, a plane-wave PAW code, using optB88-vdW, a nonlocal van der Waals functional, with spin. DFT starts from a learned potential's guess (PET-MAD or PET-OMat) where that lies near the starting structure, and from the starting structure too where the guess goes far. A few collinear magnetic orders are tried wherever a moment survives, and the relaxation keeps the starting symmetry unless such an order lowers it. All this is at 0 K, for perfectly ordered crystals, without zero-point energy, spin–orbit coupling or a Hubbard U. VASP gives the energies, forces and stresses, and our own optimiser moves the atoms and the cell, with the stress corrected for the finite cutoff."}, "values": {"volume_Å3_per_atom": 12.42, "density_g_per_cm3": 8.58, "formation_energy_eV_per_atom": -0.3, "band_gap_eV": 0.0, "magnetic_order": "none"}, "structure": {"cell": {"a": 2.918}, "sites": [["Ni", "1a", 0, 0, 0], ["Ga", "1b", 0.5, 0.5, 0.5]], "relaxed_in": "optB88-vdW", "starting_structure": "a measured one from the Crystallography Open Database", "before_relaxation": {"space_group": "Pm-3m", "cell": {"a": 2.886}, "sites": [["Ni", "1a", 0, 0, 0], ["Ga", "1b", 0.5, 0.5, 0.5]]}}, "measured": ["Measured at an unlisted temperature: a = 2.886 Å (Guérin and Guivarc’h, Journal of Applied Physics 66, 2122, 1989; COD 1523760). The relaxed volume is 3.4% larger."], "notes_on_the_results": {"notes": ["Relaxed NiGa: space group Pm-3m, 2 atoms in the primitive cell, 12.42 Å³ per atom, 8.58 g/cm³", "Neighbours: Ni has 8 Ga at 2.53 Å and 6 Ni at 2.92 Å. Ga has 8 Ni at 2.53 Å and 6 Ga at 2.92 Å.", "Formation energy: −0.300 eV per atom, from ferromagnetic fcc Ni (space group Fm-3m) and α-Ga (space group Cmce).", "Magnetism: no moments. No lower state came from starting with parallel spins.", "Band gap (optB88-vdW): none, so it is a metal. The density of states at the Fermi level, averaged over about 0.1 eV, is 0.43 per eV per atom."]}, "run_times": {"this_calculation": ["VASP, optB88-vdW single point, 4 runs (2 atoms, light settings): from 15 s (256 k-points, spin-polarised) to 17 s (1,458 k-points, spin-polarised) on 16 vCPUs (AMD EPYC), summing to 62 s.", "The learned potential PET-OMat, finite-difference Hessian to precondition DFT's relaxation, 2 runs (2 atoms): 12 s each on 4 vCPUs (AMD EPYC).", "VASP, optB88-vdW relaxation, 2 runs (2 atoms, 3 steps): 42 s (2,048 k-points) and 48 s (4,394 k-points) on 16 vCPUs (AMD EPYC).", "VASP, optB88-vdW single point with band energies (2 atoms, 2,048 k-points, bands at 176 k-points): 37 s on 16 vCPUs (Intel Xeon).", "Together these used 52 vCPU-minutes."]}}